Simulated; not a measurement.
{"formula": "Y3Pd2Zn7", "space_group": "R-3m", "property": "orbital make-up of the electronic states", "method": {"name": "r²SCAN, with Löwdin's projections of the states", "program": "our DFT code", "known_error": "In our tests on 61 crystals, our DFT code and VASP agreed within 0.05 eV on a centre and 1 point on a share nine times in ten, but another choice of orbitals often changes a share by 10 to 60% of itself, and typically moves a centre by 0.1 eV, or by 0.3 for an early metal's d and 0.7 for a metal's p."}, "notes": ["Our DFT code projects the states on free atoms' orbitals, made orthogonal by Löwdin's method, and our own script averages over energy, so counts and shares are approximate.", "A shell's centre is the mean energy of the middle 80% of its filled states, over all its element's atoms, and its marks are the means around their 10% and 90% points. Its count includes its share of the bonds, so a formally empty shell has one too.", "In our tests against measurement (in arXiv:1505.05245 and arXiv:2007.11150), r²SCAN put the d states of Zn and Cd 1.6 to 3.2 eV too high.", "Energies are from the Fermi level, and states are counted down to −12 eV, or −17 for Y 4d and Zn 3d. A shell may have gaps between its marks, so its centre is a mean and needn't be a level. Weight in a distant band can pull a mark far out, and the centre too.", "Densities of states are of both spins, and are converged to about 5%, except beside narrow peaks and in dips. Those at the Fermi level are averaged over about 0.1 eV, so beside a steep edge they take in its tail.", "The d shell of Y is wide enough to take in part of the neighbours' states, so its weight in the filled states and at the Fermi level can be too high."], "caution": "Some of these results are doubtful; see the notes after them.", "structure": {"cell": {"a": 5.34, "c": 26.039}, "sites": [["Y", "3a", 0, 0, 0], ["Y", "6c", 0, 0, 0.1432], ["Pd", "6c", 0, 0, 0.3343], ["Zn", "3b", 0, 0, 0.5], ["Zn", "18h", 0.1652, 0.8348, 0.2517]], "relaxed_in": "r²SCAN", "starting_structure": "a calculated one from the Alexandria database"}, "values": {"filled_shells": {"Y 4d": {"electrons_per_atom": 2.5, "centre_eV": -2.0, "lower_mark_eV": -6.0, "upper_mark_eV": -0.2}, "Pd 4d": {"electrons_per_atom": 9.5, "centre_eV": -3.1, "lower_mark_eV": -4.6, "upper_mark_eV": -1.9}, "Zn 3d": {"electrons_per_atom": 10.0, "centre_eV": -7.37, "lower_mark_eV": -7.8, "upper_mark_eV": -7.0}}, "states_at_the_fermi_level_per_eV_per_atom": 0.55, "mean_states_per_eV_per_atom_in_ranges_from_the_fermi_level": {"−1.5 to 0 eV": 0.47, "−0.3 to 0 eV": 0.62, "0 to 0.3 eV": 0.6, "0 to 1.5 eV": 0.53}, "shares_at_the_fermi_level_percent": {"Y 4d": 52, "Pd 4d": 7, "Zn 3d": 1, "the rest": 40}, "states_at_the_fermi_level_per_eV_per_atom_of_its_element": {"Y 4d": 1.14, "Pd 4d": 0.22, "Zn 3d": 0.013}}, "ground_state": {"method": "r²SCAN", "program": "our DFT code", "energy_above_hull_meV_per_atom": 69, "magnetic_order": "none"}, "notes_on_the_results": {"notes": ["Within 1.5 eV of the Fermi level the density of states, per eV and atom and averaged over about 0.1 eV, is highest (0.88) at +0.60 eV. It stays above half of that from −1.03 to +0.83 eV. Within 1.5 eV of the Fermi level it is lowest (0.22) at +1.35 eV.", "The rest of the states lies in shells that aren't named, such as most elements' outer s, or in no orbital, as between the atoms. At the Fermi level it is so large that the named shells are a poor description. Most metals' empty p shells aren't projected on, so their neighbours' counts and shares take in part of that weight."]}, "run_times": {"this_property": ["Our DFT code, r²SCAN single point with density of states (12 atoms, 8×8×8 k-mesh, 15×15×15 k-mesh for the density of states): 38 s on 16 vCPUs (AMD EPYC)."]}}